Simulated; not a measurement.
{"formula": "Mg2TiRh5B2", "space_group": "P4/mbm", "property": "surface energy and work function", "of": {"face": "(2 1 0)", "terminations": ["RhB2 (out of Rh2B2), with Rh at 0.24 Å beneath it as cut", "Rh (out of Rh2B2), with Mg at 0.78 Å, Mg at 1.39 Å, TiRh3 at 1.52 Å, Mg at 1.64 Å, Mg at 2.26 Å, Rh2B2 at 3.06 Å and Rh at 3.30 Å beneath it as cut"]}, "method": {"name": "r²SCAN on a slab", "program": "dft", "known_error": "In our r²SCAN tests, work functions were 0.2 eV too low on average and up to 0.7 (37 faces of 16 crystals), and five elements' mean surface energies within 21% of measurement; compounds' are untested."}, "notes": ["The surface stress is rough: in our test on one face of a metal, it went from 0.8 to 1.9 N/m with the mesh and the thickness.", "The cut shares one plane's atoms unevenly between the two sides, and a face that ends in a whole plane can have very different values.", "The slab's two sides differ, so its energy and stress are their means, and any pair of numbers is in the order of the terminations.", "The slab is bare and stoichiometric. A learned potential (PET-OMat) chose its cut and starting positions, from which r²SCAN relaxed it, with its middle held. A reconstruction may have been missed, and no other thickness was tried."], "structure": {"cell": {"a": 9.388, "c": 2.936}, "sites": [["Mg", "4g", 0.1764, 0.6764, 0], ["Ti", "2a", 0, 0, 0], ["Rh", "2c", 0, 0.5, 0.5], ["Rh", "8j", 0.071, 0.2163, 0.5], ["B", "4g", 0.3764, 0.8764, 0]], "relaxed_in": "r²SCAN", "starting_structure": "a calculated one from the Materials Cloud three-dimensional crystals database, as copied in the data set Massive Atomic Diversity", "slab": {"atoms": 60, "thickness_A": 12.6, "surface_cell": {"a": 2.94, "b": 20.99, "gamma": 90.0}}}, "values": {"mean_surface_energy_J_per_m2": 2.21, "work_function_eV": [4.69, 4.08], "mean_tensile_surface_stress_averaged_over_directions_N_per_m": 0.7, "outer_atoms_move_out_from_slab_middle_A": [{"Rh": -0.18, "B": -0.38}, {"Rh": -0.23}]}, "ground_state": {"method": "r²SCAN", "program": "dft", "energy_above_hull_meV_per_atom": 2, "magnetic_order": "none"}, "notes_on_the_results": {"notes": ["The cut breaks 22.7 Mg–Rh (2.76 to 2.93 Å), 16.2 Rh–Rh (2.75 to 3.02 Å), 9.7 Mg–B (2.66 to 2.86 Å), 9.7 Rh–B (2.16 to 2.20 Å) and 6.5 Ti–Rh (2.59 Å) bonds per nm², for the two new faces together.", "Another cut of this face gives 2.18 J/m², as the mean of its two sides."]}, "run_times": {"this_property": ["The learned potential PET-OMat, first guess at the structure, which DFT may not use (20 atoms): 8 s on 4 vCPUs (AMD EPYC).", "The learned potential PET-OMat, screening and relaxations of candidate slabs, 3 runs (at most 112 atoms): from 59 s (1 face) to 3.1 min (9 faces) on 16 vCPUs (AMD EPYC), summing to 6.2 min.", "r²SCAN relaxation in a fixed cell, 7 runs (cell with vacuum): from 59 s (40 atoms, 39 k-points, 5 steps) to 5.8 min (60 atoms, 26 k-points, 5 steps) on 16 vCPUs (Intel Xeon), summing to 18 min.", "r²SCAN single point, 11 runs: from 28 s (20 atoms, 950 k-points) to 3.5 min (60 atoms, 57 k-points, cell with vacuum) on 16 vCPUs (Intel Xeon), summing to 19 min.", "Together these used 11 vCPU-hours.", "These runs were for 7 cuts of its faces together."]}}